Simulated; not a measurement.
{"series": "On surfaces of AlF₃, B(CH₃)₃ hands one CH₃ to a metal atom, and leaves with one of the surface's halogen atoms", "what_changes": "the face or the site", "about": "These values are gathered from the members' own records, and the series may have further members that aren't given here. A pair of members is compared in the methods that have both. The methods disagree on it if two put it in opposite orders, each by more than any stated margin, and it's otherwise too close to tell if one is within that margin. Signs are counted likewise. A percentage is null where the mean size is within the margin. Agreement between methods doesn't show that they're right.", "quantities": [{"quantity": "the barrier from the lowest earlier minimum on the surface to the saddle, in eV", "methods_and_checks": ["A model of a step in thermal atomic layer etching. Materials and reagents are varied systematically, so this pair needn't be a known or workable etch. A star marks what is bound to the surface. Each gas is the one written molecule, though some would condense or form dimers, as those of Al and Ga do strongly. Plane-wave PAW DFT on slabs in the DFT code, with no zero-point terms. A learned potential proposed the structures, r²SCAN+rVV10 converged them, and any other method is a single point on those. This sort missed our check against the temperatures at which chlorosilanes begin to exchange Cl for F on fluoride powders, which tests only an order. Over 14 cases, the path's highest point over the free reagent in r²SCAN+rVV10 put 16 of 22 like pairs (73%) in the measured order, where the mark was 75% and chance gives 50%. No other reagent or sort of surface was tested. Si(CH₃)₄, which doesn't react, lay above SiCl₄ on 5 of the 5 fluorides that have both values, where the mark was 5 of 6. No single step's measured barrier was found. RPBE has no dispersion term, so can put a state that dispersion binds, as it does a large adsorbed molecule, far too high. The methods' agreement is therefore also counted without it. A search with twice the effort and another seed led DFT to a highest saddle or a product over 0.1 eV lower in 8 of 28 repeated cases (by up to 1.19 eV), and to another sort of outcome in 3. On bare oxides alone, it found a lower one in 4 of 7. "], "members": [{"member": "amorphous AlF₃", "note": "F* + B(CH₃)₃ → CH₃* + BF(CH₃)₂. B goes to a terminal F of the same Al atom. No path was converged up to one of its minima, so a higher saddle may lie there. Its own record lists a doubt.", "r²SCAN+rVV10": 1.02, "HSE06-D3(BJ)": 1.05, "rev-vdW-DF2": 0.95, "RPBE": 0.79, "ωB97M-V": 1.0}, {"member": "α-AlF₃(01-12) at its fivefold site", "note": "F* + B(CH₃)₃ → CH₃* + BF(CH₃)₂. B goes to a terminal F that isn't bonded to that Al atom. In r²SCAN+rVV10 this path's own products lie 1.3 eV above the saddle.", "r²SCAN+rVV10": 0.67, "HSE06-D3(BJ)": 0.67, "rev-vdW-DF2": 0.66, "RPBE": 0.81, "ωB97M-V": 0.7}, {"member": "α-AlF₃(01-12) at its sixfold site", "note": "F* + B(CH₃)₃ → CH₃* + BF(CH₃)₂. B goes to a terminal F of the same Al atom. The path starts after a move of one of the surface's F, whose barrier is unknown. In r²SCAN+rVV10 this path's own products lie 0.3 eV above the saddle. No path was converged up to one of its minima, so a higher saddle may lie there. Its path's highest saddle is another motion's."}, {"member": "α-AlF₃(01-12) with one added AlF₃ unit", "note": "F* + B(CH₃)₃ → CH₃* + BF(CH₃)₂. B goes to a bridging F of the same Al atom. The B–F bond is already made at the path's start, so its saddle is only a later part's, and an earlier one may lie higher. No path was converged up to one of its minima, so a higher saddle may lie there. Its own record lists a doubt.", "r²SCAN+rVV10": 1.4, "HSE06-D3(BJ)": 1.27, "rev-vdW-DF2": 1.14, "RPBE": 0.67, "ωB97M-V": 1.36}, {"member": "α-AlF₃(11-20)", "note": "F* + B(CH₃)₃ → CH₃* + BF(CH₃)₂. B goes to a terminal F of the same Al atom. The B–F bond forms before the path's start. A rough scan in DFT found no higher saddle on the way into that adduct. In r²SCAN+rVV10 this path's own products lie 0.5 eV above the saddle.", "r²SCAN+rVV10": 0.47, "HSE06-D3(BJ)": 0.39, "rev-vdW-DF2": 0.39, "RPBE": 0.24, "ωB97M-V": 0.43}], "agreement": {"margin": 0.03, "all methods but RPBE": {"on_each_member's_sign": {"agree": 4, "disagree": 0}, "on_each_pair's_order": {"agree": 6, "disagree": 0}}, "all methods": {"on_each_member's_sign": {"agree": 4, "disagree": 0}, "on_each_pair's_order": {"agree": 3, "disagree": 2, "too_close_to_tell": 1}}, "HSE06-D3(BJ) against r²SCAN+rVV10": {"on_each_member's_sign": {"agree": 4, "disagree": 0}, "on_each_pair's_order": {"agree": 6, "disagree": 0}, "mean_difference": -0.045, "mean_absolute_difference_as_percent_of_the_mean_size": 6.7, "mean_absolute_difference_in_changes_between_members_as_percent_of_their_mean_size": 17.8}, "rev-vdW-DF2 against r²SCAN+rVV10": {"on_each_member's_sign": {"agree": 4, "disagree": 0}, "on_each_pair's_order": {"agree": 6, "disagree": 0}, "mean_difference": -0.105, "mean_absolute_difference_as_percent_of_the_mean_size": 11.8, "mean_absolute_difference_in_changes_between_members_as_percent_of_their_mean_size": 24.2}, "ωB97M-V against r²SCAN+rVV10": {"on_each_member's_sign": {"agree": 4, "disagree": 0}, "on_each_pair's_order": {"agree": 6, "disagree": 0}, "mean_difference": -0.0175, "mean_absolute_difference_as_percent_of_the_mean_size": 3.7, "mean_absolute_difference_in_changes_between_members_as_percent_of_their_mean_size": 7.3}, "RPBE against r²SCAN+rVV10": {"on_each_member's_sign": {"agree": 4, "disagree": 0}, "on_each_pair's_order": {"agree": 3, "disagree": 2, "too_close_to_tell": 1}, "mean_difference": -0.262, "mean_absolute_difference_as_percent_of_the_mean_size": 37.4, "mean_absolute_difference_in_changes_between_members_as_percent_of_their_mean_size": 83.1}}}, {"quantity": "the largest rise on the whole way from the reactants to the products, any desorption included, in eV", "methods_and_checks": ["A model of a step in thermal atomic layer etching. Materials and reagents are varied systematically, so this pair needn't be a known or workable etch. A star marks what is bound to the surface. Each gas is the one written molecule, though some would condense or form dimers, as those of Al and Ga do strongly. Plane-wave PAW DFT on slabs in the DFT code, with no zero-point terms. A learned potential proposed the structures, r²SCAN+rVV10 converged them, and any other method is a single point on those. This sort missed our check against the temperatures at which chlorosilanes begin to exchange Cl for F on fluoride powders, which tests only an order. Over 14 cases, the path's highest point over the free reagent in r²SCAN+rVV10 put 16 of 22 like pairs (73%) in the measured order, where the mark was 75% and chance gives 50%. No other reagent or sort of surface was tested. Si(CH₃)₄, which doesn't react, lay above SiCl₄ on 5 of the 5 fluorides that have both values, where the mark was 5 of 6. No single step's measured barrier was found. RPBE has no dispersion term, so can put a state that dispersion binds, as it does a large adsorbed molecule, far too high. The methods' agreement is therefore also counted without it. A search with twice the effort and another seed led DFT to a highest saddle or a product over 0.1 eV lower in 8 of 28 repeated cases (by up to 1.19 eV), and to another sort of outcome in 3. On bare oxides alone, it found a lower one in 4 of 7. "], "members": [{"member": "amorphous AlF₃", "note": "F* + B(CH₃)₃ → CH₃* + BF(CH₃)₂. B goes to a terminal F of the same Al atom. No path was converged up to one of its minima, so a higher saddle may lie there. Its own record lists a doubt.", "r²SCAN+rVV10": 1.02, "HSE06-D3(BJ)": 1.05, "rev-vdW-DF2": 0.95, "RPBE": 1.06, "ωB97M-V": 1.0}, {"member": "α-AlF₃(01-12) at its fivefold site", "note": "F* + B(CH₃)₃ → CH₃* + BF(CH₃)₂. B goes to a terminal F that isn't bonded to that Al atom. In r²SCAN+rVV10 this path's own products lie 1.3 eV above the saddle.", "r²SCAN+rVV10": 1.99, "HSE06-D3(BJ)": 1.84, "rev-vdW-DF2": 1.71, "RPBE": 1.26, "ωB97M-V": 1.9}, {"member": "α-AlF₃(01-12) at its sixfold site", "note": "F* + B(CH₃)₃ → CH₃* + BF(CH₃)₂. B goes to a terminal F of the same Al atom. The path starts after a move of one of the surface's F, whose barrier is unknown. In r²SCAN+rVV10 this path's own products lie 0.3 eV above the saddle. No path was converged up to one of its minima, so a higher saddle may lie there. Its path's highest saddle is another motion's. In r²SCAN+rVV10 it is the leaving molecule's desorption (with any later settling of the surface), after the exchange, from the most strongly bound state that a separate search found, into which no path was calculated. Along the path alone it's 1.36 eV. Its own record lists a doubt.", "r²SCAN+rVV10": 1.51, "HSE06-D3(BJ)": 1.29, "rev-vdW-DF2": 1.21, "RPBE": 1.32, "ωB97M-V": 1.46}, {"member": "α-AlF₃(01-12) with one added AlF₃ unit", "note": "No reliable value was found."}, {"member": "α-AlF₃(11-20)", "note": "F* + B(CH₃)₃ → CH₃* + BF(CH₃)₂. B goes to a terminal F of the same Al atom. The B–F bond forms before the path's start. A rough scan in DFT found no higher saddle on the way into that adduct. In r²SCAN+rVV10 this path's own products lie 0.5 eV above the saddle. In r²SCAN+rVV10 it is the leaving molecule's desorption (with any later settling of the surface), after the exchange, from the most strongly bound state that a separate search found, into which no path was calculated. Along the path alone it's 0.98 eV.", "r²SCAN+rVV10": 1.24, "HSE06-D3(BJ)": 1.04, "rev-vdW-DF2": 0.97, "RPBE": 0.74, "ωB97M-V": 1.18}], "agreement": {"margin": 0.03, "all methods but RPBE": {"on_each_member's_sign": {"agree": 4, "disagree": 0}, "on_each_pair's_order": {"agree": 5, "disagree": 0, "too_close_to_tell": 1}}, "all methods": {"on_each_member's_sign": {"agree": 4, "disagree": 0}, "on_each_pair's_order": {"agree": 4, "disagree": 2}}, "HSE06-D3(BJ) against r²SCAN+rVV10": {"on_each_member's_sign": {"agree": 4, "disagree": 0}, "on_each_pair's_order": {"agree": 5, "disagree": 0, "too_close_to_tell": 1}, "mean_difference": -0.135, "mean_absolute_difference_as_percent_of_the_mean_size": 10.4, "mean_absolute_difference_in_changes_between_members_as_percent_of_their_mean_size": 25.2}, "rev-vdW-DF2 against r²SCAN+rVV10": {"on_each_member's_sign": {"agree": 4, "disagree": 0}, "on_each_pair's_order": {"agree": 5, "disagree": 0, "too_close_to_tell": 1}, "mean_difference": -0.23, "mean_absolute_difference_as_percent_of_the_mean_size": 16.0, "mean_absolute_difference_in_changes_between_members_as_percent_of_their_mean_size": 22.0}, "ωB97M-V against r²SCAN+rVV10": {"on_each_member's_sign": {"agree": 4, "disagree": 0}, "on_each_pair's_order": {"agree": 6, "disagree": 0}, "mean_difference": -0.055, "mean_absolute_difference_as_percent_of_the_mean_size": 3.8, "mean_absolute_difference_in_changes_between_members_as_percent_of_their_mean_size": 6.9}, "RPBE against r²SCAN+rVV10": {"on_each_member's_sign": {"agree": 4, "disagree": 0}, "on_each_pair's_order": {"agree": 4, "disagree": 2}, "mean_difference": -0.345, "mean_absolute_difference_as_percent_of_the_mean_size": 25.3, "mean_absolute_difference_in_changes_between_members_as_percent_of_their_mean_size": 82.4}}}, {"quantity": "the saddle's energy from the gas, in eV", "methods_and_checks": ["A model of a step in thermal atomic layer etching. Materials and reagents are varied systematically, so this pair needn't be a known or workable etch. A star marks what is bound to the surface. Each gas is the one written molecule, though some would condense or form dimers, as those of Al and Ga do strongly. Plane-wave PAW DFT on slabs in the DFT code, with no zero-point terms. A learned potential proposed the structures, r²SCAN+rVV10 converged them, and any other method is a single point on those. This sort missed our check against the temperatures at which chlorosilanes begin to exchange Cl for F on fluoride powders, which tests only an order. Over 14 cases, the path's highest point over the free reagent in r²SCAN+rVV10 put 16 of 22 like pairs (73%) in the measured order, where the mark was 75% and chance gives 50%. No other reagent or sort of surface was tested. Si(CH₃)₄, which doesn't react, lay above SiCl₄ on 5 of the 5 fluorides that have both values, where the mark was 5 of 6. No single step's measured barrier was found. RPBE has no dispersion term, so can put a state that dispersion binds, as it does a large adsorbed molecule, far too high. The methods' agreement is therefore also counted without it. A search with twice the effort and another seed led DFT to a highest saddle or a product over 0.1 eV lower in 8 of 28 repeated cases (by up to 1.19 eV), and to another sort of outcome in 3. On bare oxides alone, it found a lower one in 4 of 7. "], "members": [{"member": "amorphous AlF₃", "note": "F* + B(CH₃)₃ → CH₃* + BF(CH₃)₂. B goes to a terminal F of the same Al atom. No path was converged up to one of its minima, so a higher saddle may lie there. Its own record lists a doubt.", "r²SCAN+rVV10": 0.38, "HSE06-D3(BJ)": 0.47, "rev-vdW-DF2": 0.46, "RPBE": 1.06, "ωB97M-V": 0.38}, {"member": "α-AlF₃(01-12) at its fivefold site", "note": "F* + B(CH₃)₃ → CH₃* + BF(CH₃)₂. B goes to a terminal F that isn't bonded to that Al atom. In r²SCAN+rVV10 this path's own products lie 1.3 eV above the saddle.", "r²SCAN+rVV10": -0.07, "HSE06-D3(BJ)": 0.04, "rev-vdW-DF2": 0.11, "RPBE": 1.06, "ωB97M-V": 0.0}, {"member": "α-AlF₃(01-12) at its sixfold site", "note": "F* + B(CH₃)₃ → CH₃* + BF(CH₃)₂. B goes to a terminal F of the same Al atom. The path starts after a move of one of the surface's F, whose barrier is unknown. In r²SCAN+rVV10 this path's own products lie 0.3 eV above the saddle. No path was converged up to one of its minima, so a higher saddle may lie there. Its path's highest saddle is another motion's."}, {"member": "α-AlF₃(01-12) with one added AlF₃ unit", "note": "F* + B(CH₃)₃ → CH₃* + BF(CH₃)₂. B goes to a bridging F of the same Al atom. The B–F bond is already made at the path's start, so its saddle is only a later part's, and an earlier one may lie higher. No path was converged up to one of its minima, so a higher saddle may lie there. Its own record lists a doubt.", "r²SCAN+rVV10": 0.67, "HSE06-D3(BJ)": 0.65, "rev-vdW-DF2": 0.6, "RPBE": 0.94, "ωB97M-V": 0.67}, {"member": "α-AlF₃(11-20)", "note": "F* + B(CH₃)₃ → CH₃* + BF(CH₃)₂. B goes to a terminal F of the same Al atom. The B–F bond forms before the path's start. A rough scan in DFT found no higher saddle on the way into that adduct. In r²SCAN+rVV10 this path's own products lie 0.5 eV above the saddle.", "r²SCAN+rVV10": -0.29, "HSE06-D3(BJ)": -0.19, "rev-vdW-DF2": -0.12, "RPBE": 0.74, "ωB97M-V": -0.25}], "agreement": {"margin": 0.03, "all methods but RPBE": {"on_each_member's_sign": {"agree": 3, "disagree": 1}, "on_each_pair's_order": {"agree": 6, "disagree": 0}}, "all methods": {"on_each_member's_sign": {"agree": 2, "disagree": 2}, "on_each_pair's_order": {"agree": 3, "disagree": 2, "too_close_to_tell": 1}}, "HSE06-D3(BJ) against r²SCAN+rVV10": {"on_each_member's_sign": {"agree": 3, "disagree": 1}, "on_each_pair's_order": {"agree": 6, "disagree": 0}, "mean_difference": 0.07, "mean_absolute_difference_as_percent_of_the_mean_size": 22.7, "mean_absolute_difference_in_changes_between_members_as_percent_of_their_mean_size": 12.0}, "rev-vdW-DF2 against r²SCAN+rVV10": {"on_each_member's_sign": {"agree": 3, "disagree": 1}, "on_each_pair's_order": {"agree": 6, "disagree": 0}, "mean_difference": 0.09, "mean_absolute_difference_as_percent_of_the_mean_size": 35.5, "mean_absolute_difference_in_changes_between_members_as_percent_of_their_mean_size": 25.2}, "ωB97M-V against r²SCAN+rVV10": {"on_each_member's_sign": {"agree": 3, "disagree": 0, "too_close_to_tell": 1}, "on_each_pair's_order": {"agree": 6, "disagree": 0}, "mean_difference": 0.0275, "mean_absolute_difference_as_percent_of_the_mean_size": 7.8, "mean_absolute_difference_in_changes_between_members_as_percent_of_their_mean_size": 7.5}, "RPBE against r²SCAN+rVV10": {"on_each_member's_sign": {"agree": 2, "disagree": 2}, "on_each_pair's_order": {"agree": 3, "disagree": 2, "too_close_to_tell": 1}, "mean_difference": 0.778, "mean_absolute_difference_as_percent_of_the_mean_size": 220.6, "mean_absolute_difference_in_changes_between_members_as_percent_of_their_mean_size": 88.0}}}, {"quantity": "the adsorption energy, in eV", "methods_and_checks": ["A model of a step in thermal atomic layer etching. Materials and reagents are varied systematically, so this pair needn't be a known or workable etch. A star marks what is bound to the surface. Each gas is the one written molecule, though some would condense or form dimers, as those of Al and Ga do strongly. Plane-wave PAW DFT on slabs in the DFT code, with no zero-point terms. A learned potential proposed the structures, r²SCAN+rVV10 converged them, and any other method is a single point on those. This sort missed our check against the temperatures at which chlorosilanes begin to exchange Cl for F on fluoride powders, which tests only an order. Over 14 cases, the path's highest point over the free reagent in r²SCAN+rVV10 put 16 of 22 like pairs (73%) in the measured order, where the mark was 75% and chance gives 50%. No other reagent or sort of surface was tested. Si(CH₃)₄, which doesn't react, lay above SiCl₄ on 5 of the 5 fluorides that have both values, where the mark was 5 of 6. No single step's measured barrier was found. RPBE has no dispersion term, so can put a state that dispersion binds, as it does a large adsorbed molecule, far too high. The methods' agreement is therefore also counted without it. A search with twice the effort and another seed led DFT to a highest saddle or a product over 0.1 eV lower in 8 of 28 repeated cases (by up to 1.19 eV), and to another sort of outcome in 3. On bare oxides alone, it found a lower one in 4 of 7. "], "members": [{"member": "amorphous AlF₃", "note": "F* + B(CH₃)₃ → CH₃* + BF(CH₃)₂. Its own record lists a doubt.", "r²SCAN+rVV10": -0.64, "HSE06-D3(BJ)": -0.58, "rev-vdW-DF2": -0.49, "RPBE": 0.27, "ωB97M-V": -0.62}, {"member": "α-AlF₃(01-12) at its fivefold site", "note": "F* + B(CH₃)₃ → CH₃* + BF(CH₃)₂.", "r²SCAN+rVV10": -0.74, "HSE06-D3(BJ)": -0.63, "rev-vdW-DF2": -0.55, "RPBE": 0.25, "ωB97M-V": -0.71}, {"member": "α-AlF₃(01-12) at its sixfold site", "note": "F* + B(CH₃)₃ → CH₃* + BF(CH₃)₂. Its own record lists a doubt.", "r²SCAN+rVV10": -0.74, "HSE06-D3(BJ)": -0.63, "rev-vdW-DF2": -0.55, "RPBE": 0.25, "ωB97M-V": -0.71}, {"member": "α-AlF₃(01-12) with one added AlF₃ unit", "note": "F* + B(CH₃)₃ → CH₃* + BF(CH₃)₂. Its own record lists a doubt.", "r²SCAN+rVV10": -0.73, "HSE06-D3(BJ)": -0.62, "rev-vdW-DF2": -0.54, "RPBE": 0.27, "ωB97M-V": -0.7}, {"member": "α-AlF₃(11-20)", "note": "F* + B(CH₃)₃ → CH₃* + BF(CH₃)₂. The gas is bound as an adduct, by its B to the surface's F.", "r²SCAN+rVV10": -0.75, "HSE06-D3(BJ)": -0.59, "rev-vdW-DF2": -0.51, "RPBE": 0.51, "ωB97M-V": -0.69}], "agreement": {"margin": 0.03, "all methods but RPBE": {"on_each_member's_sign": {"agree": 5, "disagree": 0}, "on_each_pair's_order": {"agree": 3, "disagree": 0, "too_close_to_tell": 7}}, "all methods": {"on_each_member's_sign": {"agree": 0, "disagree": 5}, "on_each_pair's_order": {"agree": 0, "disagree": 1, "too_close_to_tell": 9}}, "HSE06-D3(BJ) against r²SCAN+rVV10": {"on_each_member's_sign": {"agree": 5, "disagree": 0}, "on_each_pair's_order": {"agree": 3, "disagree": 0, "too_close_to_tell": 7}, "mean_difference": 0.11, "mean_absolute_difference_as_percent_of_the_mean_size": 15.3, "mean_absolute_difference_in_changes_between_members_as_percent_of_their_mean_size": 87.0}, "rev-vdW-DF2 against r²SCAN+rVV10": {"on_each_member's_sign": {"agree": 5, "disagree": 0}, "on_each_pair's_order": {"agree": 3, "disagree": 0, "too_close_to_tell": 7}, "mean_difference": 0.192, "mean_absolute_difference_as_percent_of_the_mean_size": 26.7, "mean_absolute_difference_in_changes_between_members_as_percent_of_their_mean_size": 78.3}, "ωB97M-V against r²SCAN+rVV10": {"on_each_member's_sign": {"agree": 5, "disagree": 0}, "on_each_pair's_order": {"agree": 4, "disagree": 0, "too_close_to_tell": 6}, "mean_difference": 0.034, "mean_absolute_difference_as_percent_of_the_mean_size": 4.7, "mean_absolute_difference_in_changes_between_members_as_percent_of_their_mean_size": 34.8}, "RPBE against r²SCAN+rVV10": {"on_each_member's_sign": {"agree": 0, "disagree": 5}, "on_each_pair's_order": {"agree": 0, "disagree": 1, "too_close_to_tell": 9}, "mean_difference": 1.03, "mean_absolute_difference_as_percent_of_the_mean_size": 143.1, "mean_absolute_difference_in_changes_between_members_as_percent_of_their_mean_size": 308.7}}}, {"quantity": "the reaction energy, in eV", "methods_and_checks": ["A model of a step in thermal atomic layer etching. Materials and reagents are varied systematically, so this pair needn't be a known or workable etch. A star marks what is bound to the surface. Each gas is the one written molecule, though some would condense or form dimers, as those of Al and Ga do strongly. Plane-wave PAW DFT on slabs in the DFT code, with no zero-point terms. A learned potential proposed the structures, r²SCAN+rVV10 converged them, and any other method is a single point on those. This sort missed our check against the temperatures at which chlorosilanes begin to exchange Cl for F on fluoride powders, which tests only an order. Over 14 cases, the path's highest point over the free reagent in r²SCAN+rVV10 put 16 of 22 like pairs (73%) in the measured order, where the mark was 75% and chance gives 50%. No other reagent or sort of surface was tested. Si(CH₃)₄, which doesn't react, lay above SiCl₄ on 5 of the 5 fluorides that have both values, where the mark was 5 of 6. No single step's measured barrier was found. RPBE has no dispersion term, so can put a state that dispersion binds, as it does a large adsorbed molecule, far too high. The methods' agreement is therefore also counted without it. A search with twice the effort and another seed led DFT to a highest saddle or a product over 0.1 eV lower in 8 of 28 repeated cases (by up to 1.19 eV), and to another sort of outcome in 3. On bare oxides alone, it found a lower one in 4 of 7. "], "members": [{"member": "amorphous AlF₃", "note": "F* + B(CH₃)₃ → CH₃* + BF(CH₃)₂. Its own record lists a doubt.", "r²SCAN+rVV10": 0.31, "HSE06-D3(BJ)": 0.25, "rev-vdW-DF2": 0.24, "RPBE": 0.24, "ωB97M-V": 0.25}, {"member": "α-AlF₃(01-12) at its fivefold site", "note": "F* + B(CH₃)₃ → CH₃* + BF(CH₃)₂.", "r²SCAN+rVV10": 1.25, "HSE06-D3(BJ)": 1.21, "rev-vdW-DF2": 1.16, "RPBE": 1.26, "ωB97M-V": 1.19}, {"member": "α-AlF₃(01-12) at its sixfold site", "note": "F* + B(CH₃)₃ → CH₃* + BF(CH₃)₂. Its own record lists a doubt.", "r²SCAN+rVV10": 0.52, "HSE06-D3(BJ)": 0.45, "rev-vdW-DF2": 0.43, "RPBE": 0.49, "ωB97M-V": 0.46}, {"member": "α-AlF₃(01-12) with one added AlF₃ unit", "note": "F* + B(CH₃)₃ → CH₃* + BF(CH₃)₂. The surface after is in the lowest form that was found with the ligand on that atom, and not the path's own. Its own record lists a doubt.", "r²SCAN+rVV10": 0.22, "rev-vdW-DF2": 0.15, "RPBE": 0.14, "HSE06-D3(BJ)": 0.16, "ωB97M-V": 0.17}, {"member": "α-AlF₃(11-20)", "note": "F* + B(CH₃)₃ → CH₃* + BF(CH₃)₂.", "r²SCAN+rVV10": 0.23, "HSE06-D3(BJ)": 0.17, "rev-vdW-DF2": 0.18, "RPBE": 0.27, "ωB97M-V": 0.17}], "agreement": {"margin": 0.03, "all methods but RPBE": {"on_each_member's_sign": {"agree": 5, "disagree": 0}, "on_each_pair's_order": {"agree": 9, "disagree": 0, "too_close_to_tell": 1}}, "all methods": {"on_each_member's_sign": {"agree": 5, "disagree": 0}, "on_each_pair's_order": {"agree": 8, "disagree": 0, "too_close_to_tell": 2}}, "HSE06-D3(BJ) against r²SCAN+rVV10": {"on_each_member's_sign": {"agree": 5, "disagree": 0}, "on_each_pair's_order": {"agree": 9, "disagree": 0, "too_close_to_tell": 1}, "mean_difference": -0.058, "mean_absolute_difference_as_percent_of_the_mean_size": 11.5, "mean_absolute_difference_in_changes_between_members_as_percent_of_their_mean_size": 2.6}, "rev-vdW-DF2 against r²SCAN+rVV10": {"on_each_member's_sign": {"agree": 5, "disagree": 0}, "on_each_pair's_order": {"agree": 9, "disagree": 0, "too_close_to_tell": 1}, "mean_difference": -0.074, "mean_absolute_difference_as_percent_of_the_mean_size": 14.6, "mean_absolute_difference_in_changes_between_members_as_percent_of_their_mean_size": 4.3}, "ωB97M-V against r²SCAN+rVV10": {"on_each_member's_sign": {"agree": 5, "disagree": 0}, "on_each_pair's_order": {"agree": 9, "disagree": 0, "too_close_to_tell": 1}, "mean_difference": -0.058, "mean_absolute_difference_as_percent_of_the_mean_size": 11.5, "mean_absolute_difference_in_changes_between_members_as_percent_of_their_mean_size": 0.9}, "RPBE against r²SCAN+rVV10": {"on_each_member's_sign": {"agree": 5, "disagree": 0}, "on_each_pair's_order": {"agree": 8, "disagree": 0, "too_close_to_tell": 2}, "mean_difference": -0.026, "mean_absolute_difference_as_percent_of_the_mean_size": 9.1, "mean_absolute_difference_in_changes_between_members_as_percent_of_their_mean_size": 13.6}}}]}